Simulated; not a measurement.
{"formula": "CsK3Cu2P2", "space_group": "Pm", "property": "effective masses", "method": {"name": "r²SCAN+rVV10 without spin–orbit coupling or phonons, as the bare bands' conductivity masses, averaged over each edge's carriers at 300 K", "program": "The DFT code and BoltzTraP2 26.3.1", "known_error": "We have no test on bands as narrow as its holes', whose masses depend strongly on the functional, and whose real carriers often hop as small polarons, while in our tests the electrons' masses of 12 semiconductors were 8% off HSE06's."}, "notes": ["A carrier's mass is the harmonic mean over directions.", "The distance to the next band is the least at one k-point, among the states within 0.1 eV of the edge.", "The remaining notes are on the crystal's structure and ground state.", "The gap in r²SCAN+rVV10 is typically 20 to 30% too narrow, by our tests."], "values": {"electron_mass_mₑ": 0.42, "electron_masses_by_direction_mₑ": {"along b": 0.24, "at 14° from a": 0.63, "at 14° from the normal to the ab plane": 0.77}, "electron_density_of_states_mass_mₑ": 0.47, "effective_density_of_conduction_states_at_300_K_per_cm3": 8e+18, "conduction_bottom_at": "Γ", "distance_to_the_next_conduction_band_eV": 0.72, "hole_mass_mₑ": 4.3, "hole_masses_by_direction_mₑ": {"along b": 2.9, "at 3° from a": 3.2, "at 3° from the normal to the ab plane": 24}, "hole_density_of_states_mass_mₑ": 5.3, "effective_density_of_valence_states_at_300_K_per_cm3": 3.1e+20, "valence_top_at": "Γ", "distance_to_the_next_valence_band_eV": 0.32}, "structure": {"cell": {"a": 5.947, "b": 5.767, "c": 6.677, "beta": 108.31}, "sites": [["Cs", "1a", 0, 0, 0], ["K", "1a", 0.3529, 0, 0.6811], ["K", "1b", 0.1069, 0.5, 0.353], ["K", "1b", 0.7627, 0.5, 0.6755], ["Cu", "2c", 0.5616, 0.2565, 0.1854], ["P", "1a", 0.7544, 0, 0.4275], ["P", "1b", 0.3589, 0.5, 0.9367]], "relaxed_in": "r²SCAN+rVV10", "starting_structure": "a calculated one from the Open Quantum Materials Database"}, "ground_state": {"method": "r²SCAN+rVV10", "program": "dft", "energy_above_hull_meV_per_atom": 17, "magnetic_order": "none"}, "run_times": {"this_property": ["r²SCAN+rVV10 single point with band energies (8 atoms, 40 k-points, bands at 75 k-points): 19 s on 4 vCPUs (Intel Xeon).", "r²SCAN+rVV10 single point with band energies, 4 runs (8 atoms, 40 k-points): from 10 s (bands at 288 k-points) to 23 s (bands at 320 k-points) on 16 vCPUs (Intel Xeon), summing to 59 s.", "BoltzTraP2, band interpolation and Boltzmann transport (8 atoms, 3 bands, 589 irreducible k-points): 6 s on 4 vCPUs (Intel Xeon).", "Together these used 17 vCPU-minutes."]}}